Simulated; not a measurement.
{"defect": "interstitial H", "place": "2.7 Å into the amorphous SiO₂ from interface 1, Si(001) under SiO₂", "stack": "SiO₂ on Si(001)", "series": ["interstitial H in a stack of SiO₂ on Si(001), by its depth at interface 1, Si(001) under SiO₂"], "model": "The clean cell has 258 atoms and is 12.2 × 12.2 Å in the plane. It repeats 18 Å of Si and 12 Å of amorphous SiO₂, with no vacuum. In the plane the Si has r²SCAN's lattice constant (a = 5.444 Å). The film is one small, fully bonded network of about 2.3 g/cm³, which stands in for the glass. The channel's atoms with one, two and three bonds to O number 2, 6 and 2 at interface 1, and 4, 5 and 2 at interface 2. The cell is one of 48 networks that were annealed by switching bonds under a model of springs, with six H atoms on chosen sorts of site. The learned potential PET-MAD relaxed the lowest, and r²SCAN chose among eight for a low energy, a clean gap, a small field in the channel and a usual density. The cell was aged until 47 anneals and pushes with PET-MAD proposed nothing that r²SCAN put 0.01 eV lower. r²SCAN then relaxed its atoms and its period. A real interface has many local structures, and this is only one.", "method": "Plane-wave PAW DFT in our DFT code, with waves that fade out about a cutoff of 510 eV and end at 561, the one k-point (¼, ¼, ¼) and 0.01 eV of Gaussian smearing. The meta-GGA r²SCAN and the screened hybrid HSE06 each relaxed all the atoms, at a fixed lattice. The learned potential PET-MAD, which knows no charge, relaxed 74 starts near this site and proposed 28 forms. Rough neutral single points, and then the relaxed states' orbitals, suggested which charges could be stable with the Fermi level between about -1.6 and 2.7 eV on HSE06's scale below. No charge past ±4 was tried, nor past ±2 in a cell that differs from the clean one only by an O atom or an added H. r²SCAN relaxed the likeliest forms, and some that were built by rule, with the charge +1, 0 or −1. In each charge that it held, it also relaxed any new form among the lowest two that another learned potential found from those forms and 32 or more distortions. That search had two rounds, whose starts and forms are counted together, repeats included. The second had more and other distortions, and handed up to twice as many forms to r²SCAN. HSE06 relaxed the lowest of them and further starts, with the charge +1, 0 or −1. Each charge's lowest state was then solved again, in every functional, with a free spin and a search for lower electronic states. A charge counts only if it stays at the defect. Its periodic images are removed by this study's own solution of Komsa and Pasquarello's model, with a Gaussian charge and a fitted dipole between layers of calculated permittivity, lined up at the far atoms. As a check, HSE06 relaxed each state again in a cell of twice the area, without that search. A layer's band edges are calculated apart, in the same functional on a k-mesh, and lined up by the potential at its inner atoms. They are the bulk material's, and lack a thin layer's confinement, though a monolayer's are those of the lone sheet. A crystal's have r²SCAN's shift from spin–orbit coupling, which nothing else has, and a glass's lie in the tails of its bands. No energy has vibrations or temperature.", "known_errors": "Against 10 measured levels of dangling bonds at Si and SiC under SiO₂, HSE06 was 0.58 eV off on average (28% of the gap). That failed our check, as it did no better between like cases than predicting no change. On Si its +1/0 levels were on average 0.31 eV too low (28%), and its 0/−1 levels 0.13 eV too high (12%). On SiC those of a C adatom over a second-layer C, which may not be the measured centre, were 2.01 eV too high (62%). Against 46 measured levels of main-group defects in bulk crystals, placed in the middle of such stacks' channels, HSE06 gave a value for 43, and was 0.13 eV off on average (7% of the gap). That missed our marks, but beat predicting no change between like cases. Against 24 measured levels of transition metals placed likewise, HSE06 was 0.18 eV off on average (13% of the gap). That passed our check. Against 9 measured levels in insulators, which are less surely assigned, HSE06 gave a value for 7, and was 0.54 eV off on average (8% of the insulator's calculated gap), mostly too low. That missed our marks, but beat predicting no change between like cases. Against 36 measured valence offsets at insulators, HSE06 was 0.73 eV off on average (36% of their size), mostly too low. That missed our marks, but beat predicting no change between like cases. HSE06's isotropic hyperfine couplings were a median of 22% from 9 measured ones. That missed our marks, but beat predicting no change between like cases. This stack's HSE06 barrier for holes from Si into amorphous SiO₂, as a mean over its interfaces, is 0.74 eV (17%) under the median of 4 laboratories' measurements. This stack's HSE06 barrier for electrons from the valence edge of Si into amorphous SiO₂, as a mean over its interfaces, is 0.49 eV (12%) under the median of 2 laboratories' measurements. A 4×4 k-mesh moved r²SCAN's formation energies of seven defects by up to 0.03 eV (about 1%) in a stack on Si that is 12 Å wide, and a Si vacancy's by 0.18 eV (about 5%) in one of 11 Å. The search for forms had one round unless the method says two, and it can miss a lower one, above all in a glass. After one round, a harder search put some charge over 0.1 eV lower in r²SCAN in 18 of 70 random defects, by 0.55 eV on average (19% of those formation energies) and up to 1.3. After two, a third round did so in 8 of 50 others, by 0.47 eV on average (23% of those formation energies) and up to 1.0. A state with fewer than two unpaired electrons had our DFT code's light search for lower electronic states, and its standard one lowered none of 180 such states. In 139 defects, VASP's r²SCAN levels on the same structures differed by 0.02 eV on average (0.8% of the first layer's HSE06 gap).", "notes": ["The defect may have further levels in its own layer's wider gap, since a charge whose orbital lies in the bands of Si can't be kept on it here.", "In charge +1 it lies 3.7 Å into the amorphous SiO₂ from interface 1, Si(001) under SiO₂.", "At a level outside the gap of Si, one of the two charges would in time give its carrier to those bands. It stays at the defect here, since this thin cell's gap is wider or its own atoms hold it."], "conventions": "Edges, levels and orbitals count from each functional's own valence edge of Si, where that layer comes nearest to the defect. A formation energy has the Fermi level there, and exchanges atoms with H₂ molecules. Atoms keep their numbers in the clean stack. The near atoms' places count from the defect's centre, with z across the layers. Each is at its periodic image nearest that, so a bond may cross the cell's edge. An IAO charge is an atom's charge in our DFT code's intrinsic atomic orbitals. A distortion includes any shift of whole layers against each other, which so small a cell can exaggerate.", "band_edges_eV": {"HSE06": {"Si": {"valence": 0.0, "conduction": 1.13}, "amorphous SiO₂": {"valence": -3.65, "conduction": 3.83}}, "HISS": {"Si": {"valence": 0.0, "conduction": 1.41}, "amorphous SiO₂": {"valence": -4.15, "conduction": 4.4}}, "TASK": {"Si": {"valence": 0.0, "conduction": 1.0}, "amorphous SiO₂": {"valence": -3.44, "conduction": 5.06}}, "r²SCAN": {"Si": {"valence": 0.0, "conduction": 0.76}, "amorphous SiO₂": {"valence": -3.06, "conduction": 3.3}}, "G₀W₀ from HSE06, in the bulk crystal, on HSE06's scale, with no like correction to the defect's levels": {"known_error": "G₀W₀'s edges aren't shown to be better than the hybrids'. It has no vertex terms or vibrations, its gap of Si is 1.41 eV, or 26% over the 1.12 measured at room temperature, and a start from r²SCAN made seven crystals' gaps 6 to 15% narrower.", "Si": {"valence": -0.55, "conduction": 0.86}}}, "lowest held charges as the Fermi level rises through the gap of Si": {"HSE06": ["+1", "−1"], "HISS": ["+1", "−1"], "TASK": ["+1", "−1"], "r²SCAN": ["+1", "−1"]}, "charge_transition_levels": [{"charges": "+1/0", "eV": {"HSE06": 1.5, "HISS": 1.59, "TASK": 1.11, "r²SCAN": 1.07}, "against Si": {"over the conduction edge": ["HSE06", "HISS", "TASK", "r²SCAN"]}, "in_HSE06": {"both_charges_can_be_the_lowest": false, "mass_weighted_distortion_angstrom_root_u": 5.2, "note": "The two charges differ in their bonds, so the distortion and any relaxation energy include that rebonding, which may have a barrier.", "from the edges of Si, eV": {"over_valence": 1.5, "under_conduction": -0.37}, "from the edges of amorphous SiO₂, eV": {"over_valence": 5.14, "under_conduction": 2.33}, "eV in a cell of twice the area": 1.49}}, {"charges": "+1/−1", "eV": {"HSE06": 1.02, "HISS": 1.24, "TASK": 0.61, "r²SCAN": 0.67}, "against Si": {"in the gap": ["HSE06", "HISS", "TASK", "r²SCAN"]}, "in_HSE06": {"both_charges_can_be_the_lowest": true, "mass_weighted_distortion_angstrom_root_u": 7.4, "note": "The two charges differ in their bonds, so the distortion and any relaxation energy include that rebonding, which may have a barrier.", "from the edges of Si, eV": {"over_valence": 1.02, "under_conduction": 0.11}, "from the edges of amorphous SiO₂, eV": {"over_valence": 4.66, "under_conduction": 2.81}, "eV in a cell of twice the area": 1.02}}, {"charges": "0/−1", "eV": {"HSE06": 0.54, "HISS": 0.89, "TASK": 0.11, "r²SCAN": 0.27}, "against Si": {"in the gap": ["HSE06", "HISS", "TASK", "r²SCAN"]}, "in_HSE06": {"both_charges_can_be_the_lowest": false, "mass_weighted_distortion_angstrom_root_u": 5.1, "note": "The two charges differ in their bonds, so the distortion and any relaxation energy include that rebonding, which may have a barrier.", "from the edges of Si, eV": {"over_valence": 0.54, "under_conduction": 0.59}, "from the edges of amorphous SiO₂, eV": {"over_valence": 4.18, "under_conduction": 3.29}, "eV in a cell of twice the area": 0.56}}], "U = E(q+1) + E(q−1) − 2E(q), in eV, by q": {"0": {"HSE06": -0.96, "HISS": -0.69, "TASK": -1.0, "r²SCAN": -0.8}}, "charge_states": [{"charge": "+1", "formation_energy_eV": {"HSE06": 0.97, "HISS": 0.85, "r²SCAN": 1.29}, "in_HSE06": {"net_spin_moment_mu_B": 0, "atoms": [{"atom": "H259", "bonds_angstrom": {"O222": 1.018}, "iao_charge": 0.41}], "new_bonds_angstrom": {"O222–H259": 1.02}, "largest_move_of_a_host_atom_angstrom": {"within 5 Å": 0.42, "beyond": 0.15}, "included_correction_for_periodic_images_eV": 0.16, "near_atoms_angstrom": {"O238": [1.04, -1.54, -1.48], "O255": [-1.6, 1.78, -0.39], "O243": [1.91, 0.67, 1.4], "O203": [-1.12, -2.34, -0.24], "O230": [-0.27, 1.93, 1.94], "O245": [-1.62, -1.25, 2.14], "Si153": [0.16, -2.79, -1.06], "Si158": [2.36, -0.64, -1.75], "Si152": [0.97, 1.18, 2.6], "O197": [1.94, 0.83, -2.21], "Si159": [-1.33, 2.63, 0.95], "O195": [-1.57, 0.56, -2.66], "Si156": [-2.22, -2.11, 0.91], "H259": [0.86, -3.02, 1.06], "O225": [3.26, -0.63, -0.43], "Si172": [-2.4, 1.63, -1.79], "Si165": [3.32, -0.05, 1.07], "O222": [1.1, -3.51, 0.2]}}, "change of HSE06's formation energy in a cell of twice the area, eV": 0.0, "higher_forms_without_the_electronic_search": {"r²SCAN": [{"eV_higher": 0.27, "net_spin_moment_mu_B": 0, "new_bonds_angstrom": {"O243–H259": 1.02}}]}}, {"charge": "0", "formation_energy_eV": {"HSE06": 2.47, "HISS": 2.44, "r²SCAN": 2.36}, "in_HSE06": {"net_spin_moment_mu_B": 1, "atoms": [{"atom": "H259", "bonds_angstrom": {}, "iao_charge": 0.01}], "largest_move_of_a_host_atom_angstrom": {"within 5 Å": 0.1, "beyond": 0.1}, "hirshfeld_spins": {"H259": 0.75}, "hyperfine_couplings_MHz": [{"atom": "H259", "isotope": "H-1", "isotropic": 1469.3, "principal_values": [1468.0, 1468.6, 1471.2]}, {"atom": "O255", "isotope": "O-17", "isotropic": -19.0, "principal_values": [-25.2, -15.9, -15.8]}, {"atom": "O243", "isotope": "O-17", "isotropic": -14.4, "principal_values": [-20.6, -11.4, -11.3]}, {"atom": "O238", "isotope": "O-17", "isotropic": -10.7, "principal_values": [-17.4, -7.4, -7.3]}], "localised_orbitals": [{"eV": -2.54, "spin": "up", "filling": 1.0, "share_on_the_near_atoms": 0.49, "largest_shares": {"H259": 0.37}}], "included_correction_for_periodic_images_eV": 0.0, "near_atoms_angstrom": {"H259": [0.0, 0.0, 0.0], "O255": [-1.62, 1.82, -0.4], "O238": [0.96, -1.66, -1.68], "O243": [1.96, 0.67, 1.5], "O203": [-1.01, -2.43, -0.16], "O230": [-0.21, 1.99, 1.9], "Si158": [2.27, -0.73, -1.77], "O245": [-1.64, -1.24, 2.18], "O197": [1.89, 0.76, -2.23], "Si152": [0.97, 1.21, 2.64], "Si159": [-1.31, 2.66, 0.94], "Si153": [0.24, -2.94, -1.02], "Si156": [-2.14, -2.13, 0.93], "O195": [-1.57, 0.58, -2.69], "O225": [3.1, -0.73, -0.41], "Si172": [-2.4, 1.64, -1.8], "Si165": [3.3, -0.09, 1.06]}}, "change of HSE06's formation energy in a cell of twice the area, eV": 0.0}, {"charge": "−1", "formation_energy_eV": {"HSE06": 3.0, "HISS": 3.33, "r²SCAN": 2.63}, "in_HSE06": {"net_spin_moment_mu_B": 0, "atoms": [{"atom": "H259", "bonds_angstrom": {"Si158": 1.509}, "iao_charge": -0.27}], "new_bonds_angstrom": {"Si158–H259": 1.51}, "largest_move_of_a_host_atom_angstrom": {"within 5 Å": 0.62, "beyond": 0.18}, "included_correction_for_periodic_images_eV": 0.11, "near_atoms_angstrom": {"H259": [1.02, -0.35, -0.44], "O255": [-1.62, 1.77, -0.43], "O203": [-0.95, -2.34, -0.25], "O230": [-0.12, 1.89, 1.82], "Si158": [2.04, -0.66, -1.51], "O243": [2.13, 0.65, 1.57], "O245": [-1.57, -1.24, 2.14], "O197": [1.8, 0.81, -2.24], "Si159": [-1.25, 2.57, 0.92], "O238": [1.16, -2.05, -1.94], "Si152": [1.06, 1.17, 2.61], "Si156": [-2.07, -2.12, 0.86], "O195": [-1.59, 0.59, -2.73], "Si153": [0.23, -3.04, -1.1], "Si172": [-2.4, 1.64, -1.82], "O225": [3.33, -0.69, -0.45], "Si165": [3.43, -0.15, 1.05]}}, "change of HSE06's formation energy in a cell of twice the area, eV": 0.02, "higher_forms_without_the_electronic_search": {"r²SCAN": [{"eV_higher": 0.32, "net_spin_moment_mu_B": 0, "new_bonds_angstrom": {"Si153–H259": 1.52}}, {"eV_higher": 0.38, "net_spin_moment_mu_B": 0, "new_bonds_angstrom": {"Si142–H259": 1.5}}, {"eV_higher": 0.42, "net_spin_moment_mu_B": 0, "new_bonds_angstrom": {"Si146–H259": 1.57}}, {"eV_higher": 0.46, "net_spin_moment_mu_B": 0, "new_bonds_angstrom": {"Si152–H259": 1.54}}, {"eV_higher": 0.49, "net_spin_moment_mu_B": 0, "new_bonds_angstrom": {"Si156–H259": 1.52}}, {"eV_higher": 0.59, "net_spin_moment_mu_B": 0, "new_bonds_angstrom": {"Si153–H259": 1.46}, "broken_bonds_angstrom": {"Si153–O216": 3.03}}, {"eV_higher": 0.72, "net_spin_moment_mu_B": 0, "new_bonds_angstrom": {"Si165–H259": 1.54}}]}}], "agreement_of_the_functionals": {"formation_energies_of_one_sign": "3 of 3"}, "run_times": ["r²SCAN relaxation in our DFT code, 28 runs (258 to 259 atoms): 66 to 663 s each on 16 vCPUs (AMD EPYC, AMD EPYC 9755, Intel Xeon, Intel Xeon 6975P-C).", "search of the defect's forms with the learned potential PET-MAD, 2 runs (259 atoms): 502 to 627 s each on 16 vCPUs (AMD EPYC, Intel Xeon).", "r²SCAN single point with a search for lower states in our DFT code, 5 runs (258 to 259 atoms): 119 to 634 s each on 16 vCPUs (AMD EPYC, Intel Xeon).", "r²SCAN rough single points on the proposed forms in our DFT code, 8 runs (259 atoms): 70 to 389 s each on 16 vCPUs (AMD EPYC, Intel Xeon, Intel Xeon 6975P-C).", "relaxations with a learned potential, and not DFT, 6 runs (259 atoms): 10 to 17 s each on one shared H100.", "HSE06 relaxation in our DFT code, 4 runs (258 to 517 atoms): 20 to 67 s each on one H100.", "HSE06 single point with a search for lower states in our DFT code (258 atoms): 34 s on one H200.", "HSE06 relaxation in our DFT code, 3 runs (259 atoms): 621 to 1,211 s each on 16 vCPUs (Intel Xeon).", "HSE06 single point with a search for lower states in our DFT code, 3 runs (259 atoms): 509 to 978 s each on 32 vCPUs (AMD EPYC, AMD EPYC 9755).", "HISS single point with a search for lower states in our DFT code, 3 runs (259 atoms): 753 to 1,022 s each on 32 vCPUs (Intel Xeon).", "HISS single point with a search for lower states in our DFT code (258 atoms): 60 s on one H200.", "TASK single point with a search for lower states in our DFT code, 4 runs (258 to 259 atoms): 103 to 307 s each on 16 vCPUs (AMD EPYC, Intel Xeon).", "HSE06 relaxation in our DFT code (516 atoms): 35 s on one H200."]}